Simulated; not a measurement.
{"subject": "A step of wet etching: the Si–N bond of SiF₃–NHSi(CH₃)₃, attacked in water by H₃PO₄, with 3 further water molecules", "context": "The cluster is a free molecule that stands for one site of SiCN, with no lattice to hold it. The etchant is met in hot phosphoric acid. Clusters and etchants are crossed systematically, so this needn't be a workable etch, and one step's rate isn't a film's etch rate.", "cluster_smiles": "C[Si](C)(C)[NH:2][Si:1](F)(F)F", "etchant_smiles": "[OH:3]P(O)(O)=O", "numbered_atoms": "1 is the centre, 2 leaves it, and 3 or an atom like it attacks. Protons on N, O, S and halogens are free to move, so the names are of the starting forms.", "total_charge": 0, "method": {"search": "A learned potential (OrbMol-v2), with a correction for the solvent that we fitted to DFT, searched at random for the complexes, intermediates and saddles, with protons passing directly or by way of the other molecules. It kept only paths on which the named etchant breaks the named bond, though a water may bind the centre too, and which leave the cluster's other bonds whole. So an attack by another of the molecules, on another bond or on a capping group may be faster. Most of that search ran on a quicker network that we taught to copy the potential, which then refined the lowest. All structures are closed shells, so no path by way of radicals, or of the solid's own electrons and holes, was searched.", "structures_and_vibrations": "B3LYP-D4 in PySCF, in a C-PCM continuum of water with SMD's radii (but at least 2 Å for metals), then converged the lowest candidates, followed each saddle downhill to both its ends by relaxations in short steps, and gave the vibrations, by differences of its forces. Its basis is def2-SVP on H to F, and def2-TZVP on heavier atoms without the main groups' f functions, with diffuse functions on N, chalcogens and halogens. Every structure, vibration and energy here is from DFT or beyond. ", "energies": "Final energies are single points by PySCF, in the def2-TZVPD basis with density fitting, in SMD's continuum of water at 25 °C, with SMD18's radii for Br and I and at least 2 Å for each metal. Elements past Kr have def2's scalar-relativistic core potentials, and there is no other relativity, no spin–orbit coupling and no counterpoise correction. The second continuum is C-PCM, with 1.2 times the van der Waals radii (1.32 Å for H, and at least 2.4 Å for metals) and no surface tensions. The values in a vacuum are on the same structures. There most ions with two or more negative charges don't bind their last electrons, which only the basis holds in. CCSD(T) is a composite estimate of its basis limit in a vacuum, with ωB97M-V's solvation energy added: Hartree–Fock in quadruple zeta, MP2's correlation extrapolated from triple and quadruple zeta (both by PySCF), and Psi4's DLPNO-CCSD(T) less its local MP2 in triple zeta, with its normal cut-offs, but for a tight one on pairs and looser ones on triples. The bases are jun-cc-pV(n+d)Z for H, B to F and Al to Cl, cc-pwCVnZ for the d block, and aug-cc-pwCVnZ less its highest diffuse shell for the heavier p block, with core potentials from Cu on. The d block's outer cores and the heavier p block's d shells are correlated, and other cores are frozen. On 14 small reactions of ours, the local approximation was 0.014 eV (0.6% of their mean size) from canonical CCSD(T) on average, and at most 0.04 eV (3%), and bound every complex a little too weakly.", "charges_and_bond_orders": "Charges, Wiberg's bond orders (both in intrinsic atomic orbitals) and frontier levels are ωB97M-V's in SMD. Atoms are numbered by their lines in that point's own structure, and angles are in degrees.", "free_energies": "A free energy adds to each method's energy the zero-point and thermal terms of a rigid rotor and harmonic oscillator, with Grimme's free-rotor entropy for soft modes, at 1 mol/L. Each state is the lowest arrangement that was found for it, with no symmetry number or entropy of conformers, so values are for one bond. Changes of conformer and of hydrogen bonds, the moves of protons away from an intermediate's centre or within the reactants' and products' complexes, and a metal's uptake of water are all taken to be fast.", "barriers_and_rates": "The barrier is the largest rise in free energy along the path, from the separate reactants, their complex, or any intermediate that is reached before that rise's top. B3LYP-D4, with estimated thermal terms, judges which minima off the path are so reached. But where such a minimum seemed deep enough to raise the barrier, and its way in lay within about 30 kJ/mol of that top, ωB97M-V at 25 °C settles it for all methods. Every method's barrier is along the path that is lowest by ωB97M-V, which needn't be its own lowest. Rates are Eyring's, with no tunnelling or recrossing. The continuum is that of pure water at 25 °C at every temperature, which is a rough stand-in for a hot or concentrated bath, and its own entropy is counted in the energy. Bringing molecules together costs a gas's entropy here, so a barrier from the separate reactants probably grows too fast with temperature, by roughly 15 kJ/mol in 100 K, and these rates give no reliable activation energy."}, "known_errors": "These calculations missed their check against measurements, in every method. On 31 measured rates of molecules in water, ωB97M-V's barriers are 13 kJ/mol (17%) off on average, which is over a hundredfold in rate. It orders 49 of 53 clearly different pairs of molecules' rates rightly, but its differences are about as far off as the measured ones are large. Against 19 etch rates of Si, Ge and their compounds, each taken as one site's barrier, it's 27 kJ/mol (30%) off, and orders only 16 of 21 clear pairs rightly, so it doesn't predict selectivities. Its 22 activation energies are 30 kJ/mol (51%) too low on average. No molecule tested an oxidation, fluoride's attack on Si, or any bond of Si or Ge but Si–O, and nothing tested HfO₂, ZrO₂, a low-k film or any III–V compound but AlN. For Si–N bonds, ωB97M-V's barriers are 38 kJ/mol (40%) too low on average against six etch rates of silicon nitride, and they wrongly make it faster than silica in dilute HF. In our own tests, three new searches in place of the one, with an earlier and less thorough way of following them up, moved 102 barriers by 4 kJ/mol (6%) on average, 13 of them by over 10, and by at most 26. Converging and vibrating the structures again in a triple-zeta basis on every atom moved 21 smaller cases' barriers by 1.2 kJ/mol (1.4%) on average, and by at most 4. The forces leave out the grid's response. Adding it, on a finer grid, moved 34 structures' free energies by 0.3 kJ/mol on average (0.4% of a typical barrier), and by at most 3.", "separate_reactants": {"about": "The zero of every level is the cluster alone at 1 mol/L, and the etchant together with its waters at 1 mol/L, each in the continuum.", "cluster": {"centre": "Si6", "centre's_charge": 2.07, "centre's_neighbours": [{"atoms": "Si6–N5", "group": "NH(Si), which leaves", "length_ang": 1.658, "bond_order": 0.89, "charge": -1.21, "hydrogen_bonds_accepted": 0}, {"atoms": "Si6–F7", "group": "F", "length_ang": 1.595, "bond_order": 0.66, "charge": -0.57, "hydrogen_bonds_accepted": 0, "angle_from_the_leaving_atom": 111}, {"atoms": "Si6–F8", "group": "F", "length_ang": 1.598, "bond_order": 0.64, "charge": -0.58, "hydrogen_bonds_accepted": 0, "angle_from_the_leaving_atom": 115}, {"atoms": "Si6–F9", "group": "F", "length_ang": 1.598, "bond_order": 0.64, "charge": -0.58, "hydrogen_bonds_accepted": 0, "angle_from_the_leaving_atom": 115}], "highest_filled_eV": -10.01, "lowest_empty_eV": 0.775}, "etchant_with_its_waters": {"molecules": "H₃PO₄ + 3 H₂O", "highest_filled_eV": -11.023, "imaginary_modes_counted_as_real_per_cm": ["14i"]}}, "mechanism": "associative: the centre takes a new group, and the bond breaks afterwards", "lowest_path_found": [{"point": "the reactants' complex", "molecules": "Si₂C₃H₁₀NF₃ + H₃PO₄ + 3 H₂O", "free_energy_at_25_C_kJ_per_mol": {"ωB97M-V": 32.8, "PBE0-D3(BJ)": 27.8, "r²SCAN-D4": 28.0, "LC-ωPBE-D3(BJ)": 31.7, "ωB97M-V in C-PCM": 34.4}, "energy_without_thermal_terms_by_ωB97M-V_kJ_per_mol": -30.0, "centre": "Si6", "centre's_charge": 2.06, "centre's_neighbours": [{"atoms": "Si6–N5", "group": "NH(Si), which leaves", "length_ang": 1.672, "bond_order": 0.85, "charge": -1.2, "hydrogen_bonds_accepted": 1}, {"atoms": "Si6–F7", "group": "F", "length_ang": 1.597, "bond_order": 0.65, "charge": -0.57, "hydrogen_bonds_accepted": 0, "angle_from_the_leaving_atom": 113}, {"atoms": "Si6–F8", "group": "F", "length_ang": 1.594, "bond_order": 0.65, "charge": -0.57, "hydrogen_bonds_accepted": 0, "angle_from_the_leaving_atom": 114}, {"atoms": "Si6–F9", "group": "F", "length_ang": 1.59, "bond_order": 0.66, "charge": -0.56, "hydrogen_bonds_accepted": 0, "angle_from_the_leaving_atom": 113}]}, {"point": "saddle 1", "what": "Between the two ends of its descents, Si6–O10 forms.", "unstable_mode_per_cm": "154i", "that_mode_mostly_changes": ["Si6–O10"], "free_energy_at_25_C_kJ_per_mol": {"ωB97M-V": 29.5, "PBE0-D3(BJ)": 31.8, "r²SCAN-D4": 26.4, "LC-ωPBE-D3(BJ)": 33.3, "ωB97M-V in C-PCM": 35.3}, "energy_without_thermal_terms_by_ωB97M-V_kJ_per_mol": -36.7, "note": "By ωB97M-V, with the thermal terms, it lies under a neighbouring minimum, and so is no barrier from that side.", "centre": "Si6", "centre's_charge": 1.99, "centre's_neighbours": [{"atoms": "Si6–N5", "group": "NH(Si), which leaves", "length_ang": 1.675, "bond_order": 0.87, "charge": -1.18, "hydrogen_bonds_accepted": 0}, {"atoms": "Si6–F7", "group": "F", "length_ang": 1.609, "bond_order": 0.63, "charge": -0.58, "hydrogen_bonds_accepted": 0, "angle_from_the_leaving_atom": 123}, {"atoms": "Si6–F8", "group": "F", "length_ang": 1.636, "bond_order": 0.58, "charge": -0.6, "hydrogen_bonds_accepted": 0, "angle_from_the_leaving_atom": 101}, {"atoms": "Si6–F9", "group": "F", "length_ang": 1.622, "bond_order": 0.6, "charge": -0.57, "hydrogen_bonds_accepted": 1, "angle_from_the_leaving_atom": 122}, {"atoms": "Si6–O10", "group": "O(P)", "length_ang": 2.252, "bond_order": 0.23, "charge": -0.99, "hydrogen_bonds_accepted": 1, "angle_from_the_leaving_atom": 85}]}, {"point": "intermediate 1", "what": "an adduct", "molecules": "Si₂C₃H₁₃PNO₄F₃ + 3 H₂O", "free_energy_at_25_C_kJ_per_mol": {"ωB97M-V": 12.5, "PBE0-D3(BJ)": 13.7, "r²SCAN-D4": 9.6, "LC-ωPBE-D3(BJ)": 12.2, "ωB97M-V in C-PCM": 18.1}, "energy_without_thermal_terms_by_ωB97M-V_kJ_per_mol": -54.4, "centre": "Si6", "centre's_charge": 1.96, "centre's_neighbours": [{"atoms": "Si6–N5", "group": "NH(Si), which leaves", "length_ang": 1.696, "bond_order": 0.83, "charge": -1.18, "hydrogen_bonds_accepted": 0}, {"atoms": "Si6–F7", "group": "F", "length_ang": 1.649, "bond_order": 0.57, "charge": -0.59, "hydrogen_bonds_accepted": 1, "angle_from_the_leaving_atom": 124}, {"atoms": "Si6–F8", "group": "F", "length_ang": 1.689, "bond_order": 0.53, "charge": -0.64, "hydrogen_bonds_accepted": 0, "angle_from_the_leaving_atom": 94}, {"atoms": "Si6–F9", "group": "F", "length_ang": 1.652, "bond_order": 0.57, "charge": -0.59, "hydrogen_bonds_accepted": 1, "angle_from_the_leaving_atom": 124}, {"atoms": "Si6–O13", "group": "O(P)", "length_ang": 1.823, "bond_order": 0.45, "charge": -0.96, "hydrogen_bonds_accepted": 0, "angle_from_the_leaving_atom": 90}]}, {"point": "saddle 2", "what": "Between the two ends of its descents, H33 moves from O16 to N5.", "unstable_mode_per_cm": "707i", "that_mode_mostly_changes": ["N5–H33", "O16–H33"], "free_energy_at_25_C_kJ_per_mol": {"ωB97M-V": 21.7, "PBE0-D3(BJ)": 15.8, "r²SCAN-D4": 7.8, "LC-ωPBE-D3(BJ)": 16.7, "ωB97M-V in C-PCM": 23.8}, "energy_without_thermal_terms_by_ωB97M-V_kJ_per_mol": -48.3, "centre": "Si6", "centre's_charge": 1.97, "centre's_neighbours": [{"atoms": "Si6–N5", "group": "NH(Si), which leaves", "length_ang": 1.765, "bond_order": 0.68, "charge": -1.09, "hydrogen_bonds_accepted": 1}, {"atoms": "Si6–F7", "group": "F", "length_ang": 1.697, "bond_order": 0.5, "charge": -0.62, "hydrogen_bonds_accepted": 0, "angle_from_the_leaving_atom": 92}, {"atoms": "Si6–F8", "group": "F", "length_ang": 1.71, "bond_order": 0.49, "charge": -0.62, "hydrogen_bonds_accepted": 1, "angle_from_the_leaving_atom": 91}, {"atoms": "Si6–F9", "group": "F", "length_ang": 1.629, "bond_order": 0.62, "charge": -0.58, "hydrogen_bonds_accepted": 0, "angle_from_the_leaving_atom": 123}, {"atoms": "Si6–O10", "group": "O(P)", "length_ang": 1.696, "bond_order": 0.62, "charge": -0.97, "hydrogen_bonds_accepted": 0, "angle_from_the_leaving_atom": 118}], "other_changing_bonds": [{"atoms": "N5–H33", "length_ang": 1.39, "bond_order": 0.34}, {"atoms": "O16–H33", "length_ang": 1.157, "bond_order": 0.48}]}, {"point": "intermediate 2", "what": "an adduct", "molecules": "Si₂C₃H₁₃PNO₄F₃ + 3 H₂O", "free_energy_at_25_C_kJ_per_mol": {"ωB97M-V": -12.6, "PBE0-D3(BJ)": -13.7, "r²SCAN-D4": -19.0, "LC-ωPBE-D3(BJ)": -15.6, "ωB97M-V in C-PCM": -7.1}, "energy_without_thermal_terms_by_ωB97M-V_kJ_per_mol": -92.3, "centre": "Si6", "centre's_charge": 2.01, "centre's_neighbours": [{"atoms": "Si6–N5", "group": "NH₂(Si), which leaves", "length_ang": 1.908, "bond_order": 0.5, "charge": -0.93, "hydrogen_bonds_accepted": 0}, {"atoms": "Si6–F7", "group": "F", "length_ang": 1.627, "bond_order": 0.6, "charge": -0.58, "hydrogen_bonds_accepted": 0, "angle_from_the_leaving_atom": 88}, {"atoms": "Si6–F8", "group": "F", "length_ang": 1.687, "bond_order": 0.54, "charge": -0.6, "hydrogen_bonds_accepted": 1, "angle_from_the_leaving_atom": 176}, {"atoms": "Si6–F9", "group": "F", "length_ang": 1.625, "bond_order": 0.61, "charge": -0.59, "hydrogen_bonds_accepted": 0, "angle_from_the_leaving_atom": 88}, {"atoms": "Si6–O13", "group": "O(P)", "length_ang": 1.661, "bond_order": 0.65, "charge": -0.98, "hydrogen_bonds_accepted": 0, "angle_from_the_leaving_atom": 91}]}, {"point": "saddle 3", "what": "Between the two ends of its descents, Si6–O16 forms.", "unstable_mode_per_cm": "74i", "that_mode_mostly_changes": ["Si6–O16"], "free_energy_at_25_C_kJ_per_mol": {"ωB97M-V": 4.5, "PBE0-D3(BJ)": 10.7, "r²SCAN-D4": 3.6, "LC-ωPBE-D3(BJ)": 2.6, "ωB97M-V in C-PCM": 5.5}, "energy_without_thermal_terms_by_ωB97M-V_kJ_per_mol": -65.4, "centre": "Si6", "centre's_charge": 1.98, "centre's_neighbours": [{"atoms": "Si6–N5", "group": "NH₂(Si), which leaves", "length_ang": 1.822, "bond_order": 0.56, "charge": -0.95, "hydrogen_bonds_accepted": 0}, {"atoms": "Si6–F7", "group": "F", "length_ang": 1.645, "bond_order": 0.59, "charge": -0.59, "hydrogen_bonds_accepted": 0, "angle_from_the_leaving_atom": 108}, {"atoms": "Si6–F8", "group": "F", "length_ang": 1.667, "bond_order": 0.55, "charge": -0.63, "hydrogen_bonds_accepted": 0, "angle_from_the_leaving_atom": 95}, {"atoms": "Si6–F9", "group": "F", "length_ang": 1.671, "bond_order": 0.54, "charge": -0.62, "hydrogen_bonds_accepted": 0, "angle_from_the_leaving_atom": 95}, {"atoms": "Si6–O13", "group": "O(P)", "length_ang": 1.706, "bond_order": 0.61, "charge": -0.97, "hydrogen_bonds_accepted": 0, "angle_from_the_leaving_atom": 104}, {"atoms": "Si6–O16", "group": "OH₂", "length_ang": 2.876, "bond_order": 0.07, "charge": -0.71, "hydrogen_bonds_accepted": 1, "angle_from_the_leaving_atom": 175}]}, {"point": "intermediate 3", "what": "an adduct", "molecules": "Si₂C₃H₁₅PNO₅F₃ + 2 H₂O", "free_energy_at_25_C_kJ_per_mol": {"ωB97M-V": -36.5, "PBE0-D3(BJ)": -31.6, "r²SCAN-D4": -39.7, "LC-ωPBE-D3(BJ)": -42.4, "ωB97M-V in C-PCM": -31.4}, "energy_without_thermal_terms_by_ωB97M-V_kJ_per_mol": -123.2, "centre": "Si6", "centre's_charge": 1.93, "centre's_neighbours": [{"atoms": "Si6–N5", "group": "NH₂(Si), which leaves", "length_ang": 1.913, "bond_order": 0.48, "charge": -0.92, "hydrogen_bonds_accepted": 0}, {"atoms": "Si6–F7", "group": "F", "length_ang": 1.69, "bond_order": 0.51, "charge": -0.6, "hydrogen_bonds_accepted": 1, "angle_from_the_leaving_atom": 90}, {"atoms": "Si6–F8", "group": "F", "length_ang": 1.678, "bond_order": 0.53, "charge": -0.63, "hydrogen_bonds_accepted": 0, "angle_from_the_leaving_atom": 88}, {"atoms": "Si6–F9", "group": "F", "length_ang": 1.704, "bond_order": 0.51, "charge": -0.6, "hydrogen_bonds_accepted": 1, "angle_from_the_leaving_atom": 177}, {"atoms": "Si6–O12", "group": "O(P)", "length_ang": 1.745, "bond_order": 0.52, "charge": -0.98, "hydrogen_bonds_accepted": 0, "angle_from_the_leaving_atom": 91}, {"atoms": "Si6–O15", "group": "OH₂", "length_ang": 1.861, "bond_order": 0.42, "charge": -0.7, "hydrogen_bonds_accepted": 0, "angle_from_the_leaving_atom": 88}]}, {"point": "saddle 4", "what": "Between the two ends of its descents, H34 moves from O15 to O14.", "unstable_mode_per_cm": "164i", "that_mode_mostly_changes": ["O15–H34", "O14–H34"], "free_energy_at_25_C_kJ_per_mol": {"ωB97M-V": -33.3, "PBE0-D3(BJ)": -32.2, "r²SCAN-D4": -41.3, "LC-ωPBE-D3(BJ)": -42.3, "ωB97M-V in C-PCM": -27.7}, "energy_without_thermal_terms_by_ωB97M-V_kJ_per_mol": -108.8, "note": "By ωB97M-V, with the thermal terms, it lies under a neighbouring minimum, and so is no barrier from that side.", "centre": "Si6", "centre's_charge": 1.92, "centre's_neighbours": [{"atoms": "Si6–N5", "group": "NH₂(Si), which leaves", "length_ang": 1.927, "bond_order": 0.47, "charge": -0.91, "hydrogen_bonds_accepted": 0}, {"atoms": "Si6–F7", "group": "F", "length_ang": 1.681, "bond_order": 0.52, "charge": -0.64, "hydrogen_bonds_accepted": 0, "angle_from_the_leaving_atom": 89}, {"atoms": "Si6–F8", "group": "F", "length_ang": 1.688, "bond_order": 0.52, "charge": -0.64, "hydrogen_bonds_accepted": 0, "angle_from_the_leaving_atom": 89}, {"atoms": "Si6–F9", "group": "F", "length_ang": 1.722, "bond_order": 0.47, "charge": -0.61, "hydrogen_bonds_accepted": 1, "angle_from_the_leaving_atom": 88}, {"atoms": "Si6–O12", "group": "O(P)", "length_ang": 1.81, "bond_order": 0.46, "charge": -0.97, "hydrogen_bonds_accepted": 0, "angle_from_the_leaving_atom": 89}, {"atoms": "Si6–O15", "group": "OH", "length_ang": 1.778, "bond_order": 0.54, "charge": -0.82, "hydrogen_bonds_accepted": 1, "angle_from_the_leaving_atom": 179}], "other_changing_bonds": [{"atoms": "O14–H34", "length_ang": 1.104, "bond_order": 0.53}, {"atoms": "O15–H34", "length_ang": 1.352, "bond_order": 0.3}]}, {"point": "intermediate 4", "what": "an adduct", "molecules": "Si₂C₃H₁₅PNO₅F₃ + 2 H₂O", "free_energy_at_25_C_kJ_per_mol": {"ωB97M-V": -32.5, "PBE0-D3(BJ)": -30.2, "r²SCAN-D4": -39.5, "LC-ωPBE-D3(BJ)": -40.7, "ωB97M-V in C-PCM": -28.4}, "energy_without_thermal_terms_by_ωB97M-V_kJ_per_mol": -107.8, "centre": "Si6", "centre's_charge": 1.92, "centre's_neighbours": [{"atoms": "Si6–N5", "group": "NH₂(Si), which leaves", "length_ang": 1.929, "bond_order": 0.47, "charge": -0.91, "hydrogen_bonds_accepted": 0}, {"atoms": "Si6–F7", "group": "F", "length_ang": 1.682, "bond_order": 0.51, "charge": -0.64, "hydrogen_bonds_accepted": 0, "angle_from_the_leaving_atom": 89}, {"atoms": "Si6–F8", "group": "F", "length_ang": 1.69, "bond_order": 0.52, "charge": -0.64, "hydrogen_bonds_accepted": 0, "angle_from_the_leaving_atom": 88}, {"atoms": "Si6–F9", "group": "F", "length_ang": 1.723, "bond_order": 0.47, "charge": -0.62, "hydrogen_bonds_accepted": 1, "angle_from_the_leaving_atom": 88}, {"atoms": "Si6–O12", "group": "O(P)", "length_ang": 1.819, "bond_order": 0.45, "charge": -0.96, "hydrogen_bonds_accepted": 0, "angle_from_the_leaving_atom": 88}, {"atoms": "Si6–O15", "group": "OH", "length_ang": 1.765, "bond_order": 0.56, "charge": -0.84, "hydrogen_bonds_accepted": 1, "angle_from_the_leaving_atom": 179}]}, {"point": "held point 1", "what": "No lower saddle was found for this part, in which Si6–N5 breaks. In its place this is the structure relaxed with N5–Si6 held apart, from which DFT falls to the bonded side when it's let go.", "force_left_on_that_bond_eV_per_ang": 0.02, "free_energy_at_25_C_kJ_per_mol": {"ωB97M-V": 27.0, "PBE0-D3(BJ)": 31.8, "r²SCAN-D4": 22.5, "LC-ωPBE-D3(BJ)": 27.8, "ωB97M-V in C-PCM": 36.7}, "energy_without_thermal_terms_by_ωB97M-V_kJ_per_mol": -45.9, "centre": "Si6", "centre's_charge": 2.02, "centre's_neighbours": [{"atoms": "Si6–N5", "group": "NH₂(Si), which leaves", "length_ang": 3.419, "bond_order": 0, "charge": -1.01, "hydrogen_bonds_accepted": 0}, {"atoms": "Si6–F7", "group": "F", "length_ang": 1.649, "bond_order": 0.57, "charge": -0.58, "hydrogen_bonds_accepted": 1, "angle_from_the_leaving_atom": 66}, {"atoms": "Si6–F8", "group": "F", "length_ang": 1.677, "bond_order": 0.55, "charge": -0.63, "hydrogen_bonds_accepted": 0, "angle_from_the_leaving_atom": 94}, {"atoms": "Si6–F9", "group": "F", "length_ang": 1.625, "bond_order": 0.6, "charge": -0.6, "hydrogen_bonds_accepted": 0, "angle_from_the_leaving_atom": 171}, {"atoms": "Si6–O12", "group": "O(P)", "length_ang": 1.773, "bond_order": 0.51, "charge": -0.97, "hydrogen_bonds_accepted": 0, "angle_from_the_leaving_atom": 82}, {"atoms": "Si6–O15", "group": "OH", "length_ang": 1.676, "bond_order": 0.68, "charge": -0.85, "hydrogen_bonds_accepted": 1, "angle_from_the_leaving_atom": 70}], "other_imaginary_modes_counted_as_real_per_cm": ["95i"]}, {"point": "the products' complex", "molecules": "SiH₃PO₅F₃⁻ + SiC₃H₁₂N⁺ + 2 H₂O", "free_energy_at_25_C_kJ_per_mol": {"ωB97M-V": -61.6, "PBE0-D3(BJ)": -61.5, "r²SCAN-D4": -68.3, "LC-ωPBE-D3(BJ)": -64.6, "ωB97M-V in C-PCM": -61.1}, "energy_without_thermal_terms_by_ωB97M-V_kJ_per_mol": -136.5, "centre": "Si6", "centre's_charge": 2.0, "centre's_neighbours": [{"atoms": "Si6–N5", "group": "NH₃(Si), which leaves", "length_ang": 3.931, "bond_order": 0, "charge": -0.78, "hydrogen_bonds_accepted": 0}, {"atoms": "Si6–F7", "group": "F", "length_ang": 1.702, "bond_order": 0.49, "charge": -0.62, "hydrogen_bonds_accepted": 1}, {"atoms": "Si6–F8", "group": "F", "length_ang": 1.712, "bond_order": 0.5, "charge": -0.64, "hydrogen_bonds_accepted": 0}, {"atoms": "Si6–F9", "group": "F", "length_ang": 1.632, "bond_order": 0.6, "charge": -0.6, "hydrogen_bonds_accepted": 0}, {"atoms": "Si6–O14", "group": "O(P)", "length_ang": 1.693, "bond_order": 0.6, "charge": -0.98, "hydrogen_bonds_accepted": 0}, {"atoms": "Si6–O16", "group": "OH", "length_ang": 1.655, "bond_order": 0.73, "charge": -0.92, "hydrogen_bonds_accepted": 0}], "imaginary_modes_counted_as_real_per_cm": ["5i"]}], "barrier": {"at_25_C_kJ_per_mol": {"ωB97M-V": 63.5, "PBE0-D3(BJ)": 63.4, "r²SCAN-D4": 62.1, "LC-ωPBE-D3(BJ)": 70.2, "ωB97M-V in C-PCM": 68.0}, "range_over_the_methods_kJ_per_mol": 8.1, "that_range_as_percent_of_ωB97M-V's_barrier": 13, "by_ωB97M-V_it_runs": "from intermediate 3 to held point 1", "its_parts_by_ωB97M-V_kJ_per_mol": {"energy_in_a_vacuum": 86.6, "the_continuum": -9.3, "zero_point_energy": -9.7, "thermal_enthalpy": 2.1, "minus_T_times_entropy": -6.2}, "the_same_rise_by_the_structures'_B3LYP-D4_kJ_per_mol": 73.1}, "rates": [{"celsius": 25, "barrier_by_ωB97M-V_kJ_per_mol": 63.5, "log10_of_the_rate_per_second_with_1_mol_per_L_of_etchant": {"ωB97M-V": 1.7, "PBE0-D3(BJ)": 1.7, "r²SCAN-D4": 1.9, "LC-ωPBE-D3(BJ)": 0.5, "ωB97M-V in C-PCM": 0.9}}, {"celsius": 80, "barrier_by_ωB97M-V_kJ_per_mol": 62.8, "log10_of_the_rate_per_second_with_1_mol_per_L_of_etchant": {"ωB97M-V": 3.6, "PBE0-D3(BJ)": 3.6, "r²SCAN-D4": 3.8, "LC-ωPBE-D3(BJ)": 2.6, "ωB97M-V in C-PCM": 2.9}}, {"celsius": 160, "barrier_by_ωB97M-V_kJ_per_mol": 61.8, "log10_of_the_rate_per_second_with_1_mol_per_L_of_etchant": {"ωB97M-V": 5.5, "PBE0-D3(BJ)": 5.5, "r²SCAN-D4": 5.6, "LC-ωPBE-D3(BJ)": 4.7, "ωB97M-V in C-PCM": 5.0}}], "another_path": {"mechanism": "associative: the centre takes a new group, and the bond breaks afterwards", "points": ["the reactants' complex", {"point": "saddle 5", "what": "Between the two ends of its descents, Si6–O16 forms.", "unstable_mode_per_cm": "112i", "that_mode_mostly_changes": ["Si6–O16"], "free_energy_at_25_C_kJ_per_mol": {"ωB97M-V": 37.8, "PBE0-D3(BJ)": 38.7, "r²SCAN-D4": 35.5, "LC-ωPBE-D3(BJ)": 38.4, "ωB97M-V in C-PCM": 46.7}, "energy_without_thermal_terms_by_ωB97M-V_kJ_per_mol": -27.8, "centre": "Si6", "centre's_charge": 2.0, "centre's_neighbours": [{"atoms": "Si6–N5", "group": "NH(Si), which leaves", "length_ang": 1.7, "bond_order": 0.81, "charge": -1.16, "hydrogen_bonds_accepted": 1}, {"atoms": "Si6–F7", "group": "F", "length_ang": 1.609, "bond_order": 0.63, "charge": -0.58, "hydrogen_bonds_accepted": 0, "angle_from_the_leaving_atom": 122}, {"atoms": "Si6–F8", "group": "F", "length_ang": 1.635, "bond_order": 0.58, "charge": -0.6, "hydrogen_bonds_accepted": 0, "angle_from_the_leaving_atom": 100}, {"atoms": "Si6–F9", "group": "F", "length_ang": 1.611, "bond_order": 0.63, "charge": -0.58, "hydrogen_bonds_accepted": 0, "angle_from_the_leaving_atom": 120}, {"atoms": "Si6–O16", "group": "OH₂", "length_ang": 2.19, "bond_order": 0.25, "charge": -0.7, "hydrogen_bonds_accepted": 1, "angle_from_the_leaving_atom": 84}], "other_imaginary_modes_counted_as_real_per_cm": ["36i"]}, {"point": "intermediate 5", "what": "an adduct", "molecules": "Si₂C₃H₁₂NOF₃ + H₃PO₄ + 2 H₂O", "free_energy_at_25_C_kJ_per_mol": {"ωB97M-V": 27.2, "PBE0-D3(BJ)": 24.1, "r²SCAN-D4": 20.4, "LC-ωPBE-D3(BJ)": 23.2, "ωB97M-V in C-PCM": 31.2}, "energy_without_thermal_terms_by_ωB97M-V_kJ_per_mol": -43.0, "centre": "Si6", "centre's_charge": 1.99, "centre's_neighbours": [{"atoms": "Si6–N5", "group": "NH(Si), which leaves", "length_ang": 1.723, "bond_order": 0.76, "charge": -1.16, "hydrogen_bonds_accepted": 1}, {"atoms": "Si6–F7", "group": "F", "length_ang": 1.623, "bond_order": 0.61, "charge": -0.59, "hydrogen_bonds_accepted": 0, "angle_from_the_leaving_atom": 125}, {"atoms": "Si6–F8", "group": "F", "length_ang": 1.667, "bond_order": 0.56, "charge": -0.62, "hydrogen_bonds_accepted": 0, "angle_from_the_leaving_atom": 96}, {"atoms": "Si6–F9", "group": "F", "length_ang": 1.638, "bond_order": 0.59, "charge": -0.57, "hydrogen_bonds_accepted": 1, "angle_from_the_leaving_atom": 120}, {"atoms": "Si6–O16", "group": "OH₂", "length_ang": 1.902, "bond_order": 0.39, "charge": -0.7, "hydrogen_bonds_accepted": 0, "angle_from_the_leaving_atom": 87}]}, {"point": "saddle 6", "what": "Between the two ends of its descents, H27 moves from O13 to N5 and H33 moves from O16 to O14.", "unstable_mode_per_cm": "909i", "that_mode_mostly_changes": ["N5–H27", "O13–H27"], "free_energy_at_25_C_kJ_per_mol": {"ωB97M-V": 29.2, "PBE0-D3(BJ)": 18.6, "r²SCAN-D4": 14.5, "LC-ωPBE-D3(BJ)": 19.8, "ωB97M-V in C-PCM": 35.0}, "energy_without_thermal_terms_by_ωB97M-V_kJ_per_mol": -27.8, "centre": "Si6", "centre's_charge": 2.0, "centre's_neighbours": [{"atoms": "Si6–N5", "group": "NH(Si), which leaves", "length_ang": 1.76, "bond_order": 0.68, "charge": -1.08, "hydrogen_bonds_accepted": 1}, {"atoms": "Si6–F7", "group": "F", "length_ang": 1.622, "bond_order": 0.62, "charge": -0.58, "hydrogen_bonds_accepted": 0, "angle_from_the_leaving_atom": 125}, {"atoms": "Si6–F8", "group": "F", "length_ang": 1.666, "bond_order": 0.56, "charge": -0.62, "hydrogen_bonds_accepted": 0, "angle_from_the_leaving_atom": 94}, {"atoms": "Si6–F9", "group": "F", "length_ang": 1.634, "bond_order": 0.6, "charge": -0.57, "hydrogen_bonds_accepted": 1, "angle_from_the_leaving_atom": 118}, {"atoms": "Si6–O16", "group": "OH₂", "length_ang": 1.85, "bond_order": 0.44, "charge": -0.72, "hydrogen_bonds_accepted": 0, "angle_from_the_leaving_atom": 88}], "other_changing_bonds": [{"atoms": "N5–H27", "length_ang": 1.331, "bond_order": 0.38}, {"atoms": "O13–H27", "length_ang": 1.182, "bond_order": 0.45}, {"atoms": "O14–H33", "length_ang": 1.42, "bond_order": 0.24}, {"atoms": "O16–H33", "length_ang": 1.06, "bond_order": 0.58}], "other_imaginary_modes_counted_as_real_per_cm": ["12i"]}, {"point": "intermediate 6", "what": "an adduct", "molecules": "Si₂C₃H₁₂NOF₃ + H₃PO₄ + 2 H₂O", "free_energy_at_25_C_kJ_per_mol": {"ωB97M-V": -7.2, "PBE0-D3(BJ)": -8.6, "r²SCAN-D4": -12.6, "LC-ωPBE-D3(BJ)": -10.3, "ωB97M-V in C-PCM": -1.4}, "energy_without_thermal_terms_by_ωB97M-V_kJ_per_mol": -87.5, "centre": "Si6", "centre's_charge": 2.0, "centre's_neighbours": [{"atoms": "Si6–N5", "group": "NH₂(Si), which leaves", "length_ang": 1.83, "bond_order": 0.56, "charge": -0.95, "hydrogen_bonds_accepted": 0}, {"atoms": "Si6–F7", "group": "F", "length_ang": 1.629, "bond_order": 0.62, "charge": -0.59, "hydrogen_bonds_accepted": 0, "angle_from_the_leaving_atom": 117}, {"atoms": "Si6–F8", "group": "F", "length_ang": 1.685, "bond_order": 0.53, "charge": -0.64, "hydrogen_bonds_accepted": 0, "angle_from_the_leaving_atom": 89}, {"atoms": "Si6–F9", "group": "F", "length_ang": 1.693, "bond_order": 0.5, "charge": -0.61, "hydrogen_bonds_accepted": 1, "angle_from_the_leaving_atom": 89}, {"atoms": "Si6–O16", "group": "OH", "length_ang": 1.663, "bond_order": 0.71, "charge": -0.85, "hydrogen_bonds_accepted": 1, "angle_from_the_leaving_atom": 120}]}, {"point": "saddle 7", "what": "Between the two ends of its descents, Si6–O13 forms.", "unstable_mode_per_cm": "50i", "that_mode_mostly_changes": ["Si6–O13"], "free_energy_at_25_C_kJ_per_mol": {"ωB97M-V": 1.5, "PBE0-D3(BJ)": 3.8, "r²SCAN-D4": -2.4, "LC-ωPBE-D3(BJ)": -1.1, "ωB97M-V in C-PCM": 5.1}, "energy_without_thermal_terms_by_ωB97M-V_kJ_per_mol": -73.1, "centre": "Si6", "centre's_charge": 1.98, "centre's_neighbours": [{"atoms": "Si6–N5", "group": "NH₂(Si), which leaves", "length_ang": 1.893, "bond_order": 0.5, "charge": -0.93, "hydrogen_bonds_accepted": 0}, {"atoms": "Si6–F7", "group": "F", "length_ang": 1.624, "bond_order": 0.59, "charge": -0.6, "hydrogen_bonds_accepted": 0, "angle_from_the_leaving_atom": 98}, {"atoms": "Si6–F8", "group": "F", "length_ang": 1.693, "bond_order": 0.54, "charge": -0.59, "hydrogen_bonds_accepted": 1, "angle_from_the_leaving_atom": 165}, {"atoms": "Si6–F9", "group": "F", "length_ang": 1.65, "bond_order": 0.58, "charge": -0.61, "hydrogen_bonds_accepted": 0, "angle_from_the_leaving_atom": 87}, {"atoms": "Si6–O13", "group": "O(P)", "length_ang": 2.826, "bond_order": 0.07, "charge": -1.06, "hydrogen_bonds_accepted": 1, "angle_from_the_leaving_atom": 72}, {"atoms": "Si6–O16", "group": "OH", "length_ang": 1.689, "bond_order": 0.66, "charge": -0.87, "hydrogen_bonds_accepted": 1, "angle_from_the_leaving_atom": 88}]}, "intermediate 4", "held point 1", "the products' complex"], "barrier_at_25_C_kJ_per_mol": {"ωB97M-V": 63.5, "PBE0-D3(BJ)": 63.4, "r²SCAN-D4": 62.1, "LC-ωPBE-D3(BJ)": 70.2, "ωB97M-V in C-PCM": 68.0}}, "net_reaction": {"about": "That bond's reaction with the neutral reagent, between separate molecules in the continuum with no explicit water, each at 1 mol/L but for water, which is pure. Against eight measured equilibria, ωB97M-V's net reactions are 28 kJ/mol (109%) too favourable for the four in which HF replaces a borate's OH, and 6 (47%) off on average for the rest.", "smiles": "C[Si](C)(C)N[Si](F)(F)F + O=P(O)(O)O >> C[Si](C)(C)N + O=P(O)(O)O[Si](F)(F)F", "free_energy_at_25_C_kJ_per_mol": {"ωB97M-V": 5.7, "PBE0-D3(BJ)": 7.9, "r²SCAN-D4": 2.7, "LC-ωPBE-D3(BJ)": 9.9, "CCSD(T)": 1.3, "ωB97M-V in C-PCM": -0.8}, "energy_without_thermal_terms_by_ωB97M-V_kJ_per_mol": 7.8}, "other_saddles_or_held_points": {"about": "These are the structures' own B3LYP-D4 energies, with no thermal terms, above the reactants' complex. None is on the paths above.", "list": [{"between": ["intermediate 6", "intermediate 3"], "is_a_saddle": true, "energy_kJ_per_mol": -4.8, "changing_bonds_ang": ["Si–O 2.94", "O–H 1.06", "O–H 1.44"]}, {"between": ["intermediate 5", "an adduct"], "is_a_saddle": true, "energy_kJ_per_mol": 7.3, "changing_bonds_ang": ["N–H 1.38", "O–H 1.15"]}, {"between": ["the products' complex", "intermediate 3"], "is_a_saddle": true, "energy_kJ_per_mol": 12.3, "changing_bonds_ang": ["N–Si 3.36", "O–H 1.03", "O–H 1.42", "O–H 1.54", "O–H 1.55", "O–H 1.06", "O–H 1.03"]}, {"between": ["the products' complex", "intermediate 2"], "is_a_saddle": true, "energy_kJ_per_mol": 13.5, "changing_bonds_ang": ["N–Si 3.01"]}, {"between": ["the reactants' complex", "an adduct"], "is_a_saddle": true, "energy_kJ_per_mol": 25.1, "changing_bonds_ang": ["Si–O 2.26"]}, {"between": ["intermediate 2", "an adduct"], "is_a_saddle": true, "energy_kJ_per_mol": 25.8, "changing_bonds_ang": ["O–H 1.19", "O–H 1.23"]}, {"between": ["the reactants' complex", "intermediate 2"], "is_a_saddle": true, "energy_kJ_per_mol": 26.4, "changing_bonds_ang": ["Si–O 2.25", "O–H 1.03", "O–H 1.52"]}]}, "starts_in_the_search": 8579, "doubts": ["Some of these results are doubtful; see the notes after them."], "series": ["SiF₃ bound to N, in which what changes is the group that leaves", "SiF₃–NHSi(CH₃)₃ with each etchant"], "structures_ang": {"the separate cluster": ["C 0.979 1.943 -0.224", "Si 0.353 0.273 0.319", "C -1.317 0.399 1.140", "C 1.602 -0.570 1.416", "N 0.121 -0.733 -1.123", "Si -1.263 -1.390 -1.757", "F -0.970 -2.171 -3.116", "F -2.409 -0.329 -2.095", "F -2.012 -2.435 -0.807", "H 1.165 2.593 0.647", "H 1.925 1.844 -0.781", "H 0.248 2.445 -0.879", "H -1.234 1.020 2.047", "H -1.697 -0.590 1.446", "H -2.065 0.871 0.482", "H 2.554 -0.720 0.881", "H 1.809 0.040 2.311", "H 1.237 -1.556 1.747", "H 0.974 -0.933 -1.653"], "the reactants' complex": ["C 3.009 0.169 0.502", "Si 2.026 -1.390 0.239", "C 2.131 -2.552 1.692", "C 2.506 -2.225 -1.357", "N 0.315 -0.874 0.138", "Si -1.043 -1.846 0.214", "F -0.769 -3.354 -0.238", "F -1.639 -2.004 1.683", "F -2.230 -1.326 -0.708", "O -1.466 2.861 2.950", "P -1.065 1.995 1.822", "O -0.006 0.920 2.290", "O -2.194 1.097 1.188", "O -0.447 2.847 0.654", "O -2.325 1.481 -2.795", "O 0.024 1.503 -1.505", "O -3.840 2.181 -0.552", "H 2.747 0.654 1.455", "H 4.088 -0.058 0.516", "H 2.824 0.888 -0.312", "H 1.803 -2.052 2.618", "H 3.170 -2.889 1.835", "H 1.508 -3.449 1.544", "H 2.374 -1.538 -2.209", "H 1.890 -3.120 -1.538", "H 3.564 -2.535 -1.330", "H 0.202 -0.077 -0.517", "H 0.735 1.822 -2.082", "H -0.808 1.486 -2.054", "H 0.183 0.229 1.594", "H -2.938 1.705 -2.059", "H -2.584 0.591 -3.077", "H -0.234 2.345 -0.206", "H -2.833 1.547 0.553", "H -4.742 1.827 -0.491", "H -3.937 3.144 -0.460"], "saddle 1": ["C 1.638 -1.240 3.192", "Si 0.893 -1.744 1.555", "C -0.117 -3.303 1.753", "C 2.235 -1.992 0.279", "N -0.115 -0.442 0.916", "Si -1.477 0.296 1.554", "F -2.960 0.024 0.994", "F -1.639 -0.535 2.954", "F -1.410 1.768 2.231", "O -1.440 1.531 -0.329", "P -0.695 2.795 -0.656", "O -1.228 3.515 -1.923", "O -0.859 3.912 0.443", "O 0.843 2.559 -0.781", "O -1.144 -0.158 -2.555", "O 1.484 0.531 -2.200", "O -1.271 2.116 -4.045", "H 2.298 -2.035 3.578", "H 0.857 -1.052 3.946", "H 2.236 -0.321 3.083", "H -0.942 -3.157 2.468", "H -0.551 -3.613 0.788", "H 0.513 -4.129 2.125", "H 2.903 -2.818 0.575", "H 2.851 -1.084 0.170", "H 1.807 -2.242 -0.706", "H 0.191 -0.094 0.010", "H -1.305 1.200 -3.673", "H -1.253 2.967 -2.804", "H -0.949 3.556 1.347", "H -1.585 -1.019 -2.608", "H -1.438 0.261 -1.718", "H 1.987 -0.130 -1.699", "H 0.609 0.111 -2.389", "H 1.128 1.734 -1.333", "H -2.097 2.230 -4.541"], "intermediate 1": ["C -3.814 0.765 -0.905", "Si -1.962 0.551 -0.713", "C -1.232 0.142 -2.388", "C -1.224 2.138 -0.052", "N -1.786 -0.768 0.433", "Si -0.464 -1.538 1.167", "F 0.283 -0.979 2.526", "F -1.426 -2.545 2.122", "F 0.289 -2.868 0.539", "O 3.126 -0.946 0.706", "P 2.096 -0.363 -0.316", "O 2.343 -1.090 -1.651", "O 0.675 -0.503 0.191", "O 2.415 1.128 -0.596", "O 2.736 0.219 3.013", "O 0.755 -2.961 -2.246", "O 2.351 2.539 1.524", "H -4.039 1.587 -1.604", "H -4.282 -0.152 -1.301", "H -4.293 1.000 0.060", "H -0.133 0.112 -2.373", "H -1.596 -0.837 -2.743", "H -1.538 0.903 -3.125", "H -1.668 2.395 0.924", "H -1.424 2.972 -0.745", "H -0.135 2.058 0.077", "H -2.681 -1.125 0.765", "H 3.083 -0.537 1.632", "H 1.686 -1.854 -1.920", "H 2.377 1.748 0.233", "H 3.289 0.070 3.797", "H 1.863 -0.171 3.209", "H 0.396 -3.188 -1.367", "H -0.001 -2.613 -2.746", "H 2.481 1.834 2.201", "H 1.452 2.876 1.674"], "saddle 2": ["C 0.920 -0.120 3.661", "Si 1.033 -0.977 2.010", "C 0.881 -2.825 2.222", "C 2.592 -0.548 1.086", "N -0.379 -0.544 0.974", "Si -1.034 1.077 0.729", "F 0.451 1.806 1.106", "F -2.556 0.423 0.304", "F -1.753 1.926 1.919", "O -0.965 1.746 -0.828", "P 0.193 2.167 -1.795", "O 1.132 1.037 -2.050", "O -0.495 2.762 -3.053", "O 0.899 3.452 -1.200", "O -2.368 -0.825 -2.215", "O 0.144 -1.291 -1.402", "O -2.048 1.087 -4.184", "H 1.719 -0.486 4.327", "H -0.048 -0.331 4.145", "H 1.028 0.971 3.562", "H -0.062 -3.092 2.727", "H 0.907 -3.342 1.249", "H 1.713 -3.211 2.833", "H 3.471 -0.873 1.667", "H 2.675 0.535 0.911", "H 2.624 -1.060 0.111", "H -1.150 -1.193 1.160", "H -2.196 0.372 -3.515", "H 0.616 -0.479 -1.767", "H -1.108 2.097 -3.556", "H -3.011 -1.534 -2.376", "H -2.639 -0.405 -1.372", "H -0.068 -0.988 -0.306", "H -0.759 -1.283 -1.831", "H 1.275 3.301 -0.313", "H -1.633 0.649 -4.943"], "intermediate 2": ["C 1.082 0.229 -3.678", "Si 0.719 -0.836 -2.197", "C 2.271 -1.361 -1.322", "C -0.399 -2.258 -2.622", "N -0.180 0.279 -1.035", "Si -1.381 -0.388 0.289", "F -0.277 -1.527 0.654", "F -2.445 -1.089 1.395", "F -2.502 -0.540 -0.878", "O -2.161 2.136 3.220", "P -0.877 1.773 2.417", "O -0.144 0.674 3.261", "O -1.343 1.068 1.087", "O -0.059 2.973 2.110", "O 1.829 1.938 0.353", "O 2.056 -0.094 2.156", "O -3.854 0.206 3.380", "H 0.152 0.591 -4.145", "H 1.691 1.103 -3.396", "H 1.642 -0.348 -4.432", "H 2.871 -0.486 -1.026", "H 2.882 -1.979 -2.000", "H 2.050 -1.954 -0.422", "H -0.647 -2.871 -1.742", "H 0.116 -2.908 -3.350", "H -1.336 -1.909 -3.084", "H -0.706 0.964 -1.591", "H 0.748 0.348 2.870", "H 1.859 -0.915 1.677", "H 0.542 0.855 -0.561", "H 2.133 0.597 1.452", "H 2.519 2.503 -0.025", "H 1.266 2.515 0.918", "H -3.465 -0.395 2.712", "H -3.805 -0.278 4.220", "H -2.847 1.384 3.338"], "saddle 3": ["C -0.719 0.372 -3.556", "Si 0.776 0.769 -2.533", "C 2.345 0.112 -3.279", "C 0.914 2.551 -2.038", "N 0.597 -0.201 -0.962", "Si -0.758 0.109 0.216", "F -1.803 1.166 -0.485", "F -1.721 -1.137 -0.331", "F -0.006 1.411 0.942", "O 1.711 -0.391 3.000", "P 0.265 -0.717 2.977", "O 0.021 -2.106 3.669", "O -0.380 -0.870 1.561", "O -0.596 0.361 3.738", "O -2.485 -2.839 3.499", "O -2.713 0.681 2.246", "O 2.945 0.096 0.597", "H -0.815 -0.715 -3.704", "H -1.642 0.745 -3.086", "H -0.622 0.843 -4.548", "H 2.270 -0.970 -3.474", "H 3.206 0.288 -2.614", "H 2.545 0.619 -4.238", "H 1.729 2.695 -1.311", "H 1.143 3.156 -2.931", "H -0.020 2.927 -1.598", "H 0.565 -1.195 -1.225", "H -3.156 1.541 2.179", "H -3.423 0.033 2.385", "H 1.500 -0.099 -0.432", "H -0.937 -2.431 3.630", "H -2.702 -3.686 3.921", "H -1.480 0.547 3.293", "H -2.720 -2.959 2.565", "H 2.574 -0.099 1.492", "H 3.593 -0.606 0.433"], "intermediate 3": ["C -1.862 0.683 1.402", "Si -0.809 1.761 0.316", "C -1.717 3.329 -0.123", "C 0.883 2.146 0.972", "N -0.613 0.925 -1.314", "Si 0.289 -0.726 -1.660", "F 1.749 0.111 -1.812", "F -0.095 -0.527 -3.281", "F 1.038 -2.212 -2.025", "O 1.910 -3.062 0.285", "P 1.162 -1.916 1.095", "O 0.517 -0.979 0.052", "O 2.284 -1.116 1.844", "O 0.194 -2.472 2.077", "O -1.353 -1.583 -1.479", "O 3.749 0.132 0.089", "O -2.069 -2.869 0.602", "H -2.223 1.281 2.255", "H -1.313 -0.183 1.791", "H -2.744 0.320 0.850", "H -1.896 3.928 0.785", "H -1.135 3.946 -0.828", "H -2.695 3.110 -0.583", "H 1.414 1.247 1.307", "H 1.492 2.648 0.203", "H 0.788 2.834 1.828", "H -0.167 1.607 -1.941", "H 1.743 -2.994 -0.685", "H -1.556 0.822 -1.707", "H 2.920 -0.632 1.215", "H -2.829 -2.422 1.007", "H -1.325 -2.764 1.249", "H 3.114 0.164 -0.657", "H -1.633 -2.107 -0.632", "H -1.706 -2.028 -2.266", "H 4.492 -0.404 -0.230"], "saddle 4": ["C 1.248 -2.134 2.716", "Si 0.706 -1.231 1.175", "C 1.856 0.191 0.842", "C 0.490 -2.426 -0.231", "N -0.948 -0.571 1.628", "Si -2.165 0.365 0.463", "F -2.633 -1.110 -0.194", "F -3.332 0.272 1.680", "F -1.593 1.841 1.140", "O 0.428 2.217 -2.063", "P -0.643 1.090 -2.143", "O -0.841 0.472 -0.766", "O -0.114 0.075 -3.187", "O -2.003 1.607 -2.657", "O -3.275 1.235 -0.619", "O 0.352 3.441 0.178", "O 2.282 -0.760 -2.815", "H 1.326 -1.448 3.575", "H 0.541 -2.938 2.980", "H 2.239 -2.591 2.558", "H 2.895 -0.173 0.894", "H 1.695 0.645 -0.143", "H 1.737 0.974 1.609", "H 0.133 -1.932 -1.143", "H 1.460 -2.904 -0.449", "H -0.223 -3.220 0.043", "H -0.820 0.035 2.447", "H 0.437 2.746 -1.175", "H -1.490 -1.362 1.995", "H 0.847 -0.261 -3.044", "H 2.675 -0.229 -2.102", "H 2.247 -1.662 -2.456", "H -0.330 2.895 0.631", "H -2.709 1.516 -1.813", "H -3.642 2.044 -0.233", "H 1.170 3.292 0.679"], "intermediate 4": ["C 1.124 -2.072 2.989", "Si 0.876 -1.060 1.440", "C 1.782 0.557 1.586", "C 1.293 -2.072 -0.061", "N -0.928 -0.726 1.443", "Si -1.937 0.168 0.063", "F -1.975 -1.270 -0.807", "F -3.342 -0.225 0.916", "F -1.787 1.620 0.980", "O 0.898 2.610 -1.581", "P 0.107 1.336 -1.977", "O -0.361 0.580 -0.744", "O 1.125 0.537 -2.826", "O -1.140 1.683 -2.838", "O -2.847 0.998 -1.201", "O 0.013 3.606 0.590", "O 0.336 -1.751 -3.649", "H 0.826 -1.507 3.888", "H 0.535 -3.003 2.957", "H 2.186 -2.346 3.098", "H 2.816 0.360 1.917", "H 1.820 1.108 0.638", "H 1.306 1.199 2.345", "H 1.253 -1.480 -0.984", "H 2.312 -2.478 0.050", "H 0.601 -2.925 -0.159", "H -1.139 -0.224 2.314", "H 0.574 3.062 -0.705", "H -1.396 -1.632 1.568", "H 0.798 -0.373 -3.176", "H 0.069 -2.270 -2.872", "H -0.462 -1.689 -4.198", "H -0.648 2.919 0.833", "H -2.001 1.457 -2.249", "H -3.377 1.738 -0.872", "H 0.690 3.566 1.284"], "held point 1": ["C -1.821 1.762 -0.847", "Si -0.013 2.063 -0.463", "C 0.975 2.357 -2.025", "C 0.114 3.575 0.644", "N 0.631 0.628 0.277", "Si -0.101 -2.066 -1.699", "F 1.334 -1.334 -2.052", "F -0.832 -1.144 -2.893", "F -0.236 -3.446 -2.545", "O 2.480 -4.167 0.920", "P 1.784 -2.763 0.705", "O 0.714 -2.925 -0.379", "O 2.918 -1.812 0.138", "O 1.272 -2.316 2.030", "O -1.374 -1.777 -0.648", "O -1.741 0.496 2.958", "O -1.248 -1.811 1.927", "H -2.365 1.413 0.047", "H -1.941 1.003 -1.635", "H -2.305 2.691 -1.191", "H 0.650 3.285 -2.525", "H 2.049 2.458 -1.796", "H 0.855 1.525 -2.736", "H -0.441 3.420 1.585", "H 1.165 3.789 0.905", "H -0.302 4.470 0.151", "H 0.206 0.298 1.140", "H 2.896 -4.551 0.127", "H 1.643 0.556 0.360", "H 2.683 -1.408 -0.723", "H -1.465 -0.890 2.317", "H -0.251 -1.992 2.067", "H -2.067 1.146 2.314", "H -1.364 -1.774 0.913", "H -2.075 -1.214 -1.011", "H -2.428 0.454 3.644"], "the products' complex": ["C 2.697 0.857 -2.160", "Si 1.991 1.339 -0.514", "C 3.267 1.595 0.807", "C 0.734 2.700 -0.611", "N 1.021 -0.133 0.032", "Si -1.466 -3.071 0.830", "F -1.378 -2.375 2.381", "F -1.621 -3.758 -0.730", "F -2.446 -4.233 1.424", "O -3.298 0.269 -0.861", "P -2.394 -0.971 -1.107", "O -1.084 -0.704 -1.757", "O -3.365 -1.873 -1.979", "O -2.220 -1.653 0.294", "O -2.466 1.803 0.984", "O 0.180 -3.238 0.818", "O -0.655 0.272 2.336", "H 3.294 1.687 -2.572", "H 1.896 0.621 -2.878", "H 3.354 -0.023 -2.067", "H 2.792 1.773 1.785", "H 3.891 2.471 0.566", "H 3.929 0.718 0.894", "H 1.203 3.619 -0.999", "H -0.094 2.426 -1.284", "H 0.318 2.922 0.384", "H 1.596 -0.973 0.166", "H 0.520 0.034 0.930", "H -1.961 2.546 0.618", "H 0.536 -3.624 0.005", "H -0.319 0.583 3.190", "H 0.281 -0.381 -0.665", "H -3.012 -2.771 -2.123", "H -2.958 0.922 -0.130", "H -1.810 1.277 1.511", "H -0.954 -0.651 2.484"], "saddle 5": ["C 2.812 0.345 0.421", "Si 2.055 -1.313 0.021", "C 2.080 -2.439 1.505", "C 2.901 -2.091 -1.449", "N 0.354 -0.927 -0.378", "Si -0.854 -1.974 -0.953", "F -1.134 -2.182 -2.524", "F -0.131 -3.416 -0.688", "F -2.161 -2.277 -0.059", "O -1.661 2.042 3.239", "P -1.321 1.505 1.907", "O -0.609 0.106 2.028", "O -2.558 1.199 0.963", "O -0.386 2.485 1.111", "O -0.255 2.205 -1.479", "O -1.947 -0.122 -1.367", "O -3.992 3.215 0.233", "H 2.308 0.813 1.282", "H 3.880 0.231 0.669", "H 2.734 1.034 -0.437", "H 1.559 -1.976 2.358", "H 3.122 -2.636 1.808", "H 1.599 -3.405 1.288", "H 2.850 -1.424 -2.325", "H 2.435 -3.051 -1.719", "H 3.965 -2.279 -1.225", "H 0.290 0.015 -0.767", "H -2.719 -0.253 -1.941", "H -2.285 0.315 -0.547", "H -0.266 -0.296 1.173", "H -0.951 1.580 -1.759", "H -0.427 3.028 -1.963", "H -0.339 2.368 0.103", "H -3.120 2.011 0.702", "H -4.386 3.685 0.986", "H -3.445 3.880 -0.217"], "intermediate 5": ["C 0.411 -1.870 -0.934", "Si -1.331 -1.204 -0.949", "C -2.482 -2.404 -0.101", "C -1.890 -0.876 -2.699", "N -1.449 0.289 0.038", "Si -1.421 1.916 -0.528", "F -1.925 2.402 -1.991", "F -2.846 2.374 0.205", "F -0.584 3.063 0.288", "O 2.941 -0.576 2.054", "P 1.948 0.559 1.651", "O 2.277 1.641 2.732", "O 0.487 0.058 1.953", "O 2.097 1.018 0.236", "O 0.599 3.607 2.795", "O 0.214 1.495 -1.403", "O 3.602 -2.363 0.310", "H 0.444 -2.807 -1.514", "H 0.732 -2.093 0.095", "H 1.127 -1.164 -1.379", "H -2.180 -2.568 0.947", "H -2.467 -3.379 -0.615", "H -3.519 -2.032 -0.105", "H -1.904 -1.823 -3.263", "H -1.216 -0.181 -3.222", "H -2.908 -0.453 -2.720", "H -0.200 0.142 1.209", "H 3.175 -1.264 1.340", "H 1.618 2.418 2.780", "H -2.229 0.181 0.693", "H 0.066 3.504 1.985", "H -0.033 3.521 3.527", "H 1.007 1.303 -0.779", "H 0.515 2.109 -2.093", "H 2.916 -2.435 -0.376", "H 4.409 -2.111 -0.169"], "saddle 6": ["C 0.704 -1.285 -1.753", "Si -1.044 -1.187 -1.131", "C -1.448 -2.614 -0.005", "C -2.266 -1.040 -2.529", "N -1.252 0.274 -0.056", "Si -1.356 1.939 -0.615", "F -1.731 2.388 -2.128", "F -2.933 2.127 -0.111", "F -0.850 3.125 0.390", "O 2.859 -0.590 2.086", "P 1.852 0.563 1.740", "O 2.113 1.535 2.950", "O 0.413 0.022 1.807", "O 2.151 1.226 0.418", "O 0.734 3.744 2.708", "O 0.382 1.783 -1.228", "O 2.456 -2.910 0.969", "H 0.860 -2.284 -2.194", "H 1.430 -1.155 -0.939", "H 0.910 -0.532 -2.527", "H -0.759 -2.647 0.854", "H -1.357 -3.566 -0.554", "H -2.477 -2.539 0.382", "H -2.240 -1.953 -3.147", "H -2.032 -0.184 -3.181", "H -3.292 -0.916 -2.147", "H -0.333 0.161 0.901", "H 2.690 -1.476 1.623", "H 1.592 2.402 2.891", "H -2.103 0.093 0.488", "H 0.152 3.593 1.941", "H 0.132 3.887 3.456", "H 1.154 1.555 -0.538", "H 0.704 2.470 -1.836", "H 1.509 -3.124 0.993", "H 2.675 -2.884 0.023"], "intermediate 6": ["C -2.985 -1.388 -0.947", "Si -1.185 -1.780 -1.171", "C -0.424 -0.878 -2.599", "C -0.829 -3.600 -1.148", "N -0.388 -1.096 0.369", "Si 1.420 -1.230 0.619", "F 2.255 -2.119 -0.461", "F 1.169 -2.599 1.569", "F 1.630 0.132 -0.364", "O 1.863 4.020 3.567", "P 1.519 3.163 2.414", "O 2.658 2.131 2.066", "O 0.203 2.336 2.666", "O 1.308 4.040 1.119", "O 0.787 2.622 -1.045", "O 2.150 -0.411 1.869", "O -1.177 1.652 0.559", "H -3.148 -0.300 -0.884", "H -3.559 -1.772 -1.806", "H -3.385 -1.855 -0.032", "H -0.533 0.211 -2.482", "H -0.942 -1.176 -3.526", "H 0.644 -1.115 -2.714", "H -1.197 -4.061 -0.218", "H 0.249 -3.805 -1.238", "H -1.341 -4.083 -1.996", "H -0.855 -1.551 1.165", "H 2.415 1.156 1.981", "H 2.214 -0.882 2.714", "H -0.675 -0.094 0.423", "H 1.221 1.747 -0.987", "H 0.934 2.952 -1.945", "H 1.156 3.533 0.263", "H -0.345 2.073 1.856", "H -2.109 1.918 0.524", "H -0.720 2.110 -0.182"], "saddle 7": ["C -0.214 -0.003 -3.636", "Si 0.271 -0.830 -2.040", "C 1.872 -0.145 -1.397", "C 0.268 -2.679 -2.196", "N -1.077 -0.330 -0.881", "Si -1.591 -1.258 0.687", "F -2.018 -2.656 -0.019", "F -1.989 -1.682 2.277", "F -3.001 -0.403 0.625", "O 0.013 1.841 3.699", "P 0.213 1.783 2.145", "O 1.381 0.762 1.832", "O -1.015 1.419 1.389", "O 0.808 3.201 1.862", "O 1.323 3.620 -0.652", "O 0.050 -1.389 1.066", "O -1.330 -0.209 4.564", "H -0.257 1.092 -3.516", "H 0.526 -0.231 -4.421", "H -1.200 -0.352 -3.985", "H 2.637 -0.246 -2.184", "H 2.224 -0.677 -0.503", "H 1.776 0.924 -1.153", "H -0.713 -3.052 -2.530", "H 0.527 -3.172 -1.248", "H 1.018 -2.969 -2.951", "H -1.932 -0.201 -1.437", "H 1.005 -0.092 1.468", "H 0.219 -1.926 1.855", "H -0.873 0.618 -0.525", "H 0.719 3.074 -1.184", "H 2.209 3.300 -0.886", "H 1.026 3.373 0.884", "H -1.573 -0.754 3.788", "H -0.802 -0.795 5.130", "H -0.499 1.043 4.070"]}, "notes_on_the_results": {"doubts": ["The highest point of the climb is held point 1, and no saddle, so the barrier is only a rough one."]}, "run_times": ["search by a learned potential (OrbMol-v2) plus a model of solvation (36 atoms): 1,082 s on 32 vCPUs (AMD EPYC).", "convergence of saddles, with the descents to their ends, by B3LYP-D4 in C-PCM water, in PySCF, 17 runs (36 atoms): 376 to 2,099 s each on 16 vCPUs (AMD EPYC, Intel Xeon).", "relaxation of the lowest candidates by B3LYP-D4 in C-PCM water, in PySCF, 9 runs (36 atoms): 78 to 1,256 s each on 16 vCPUs (AMD EPYC, Intel Xeon).", "vibrations by B3LYP-D4 in C-PCM water, in PySCF, 16 runs (36 atoms): 1,329 to 2,560 s each on 32 vCPUs (AMD EPYC, Intel Xeon).", "def2-TZVPD single points in PySCF, in four functionals in SMD water, and in ωB97M-V also in C-PCM and a vacuum, 22 runs (36 atoms): 1,134 to 2,099 s each on 8 vCPUs (AMD EPYC, Intel Xeon).", "search by a learned potential (OrbMol-v2) plus a model of solvation, 6 runs (11 to 36 atoms): 29 to 1,273 s each on 16 vCPUs (AMD EPYC, Intel Xeon).", "relaxed scan of a bond by B3LYP-D4 in C-PCM water, in PySCF (36 atoms): 1,738 s on 16 vCPUs (AMD EPYC).", "relaxation of the lowest candidates by B3LYP-D4 in C-PCM water, in PySCF (19 atoms): 197 s on 8 vCPUs (Intel Xeon).", "vibrations by B3LYP-D4 in C-PCM water, in PySCF, 4 runs (11 to 19 atoms): 85 to 303 s each on 16 vCPUs (AMD EPYC, Intel Xeon).", "relaxation of the lowest candidates by B3LYP-D4 in C-PCM water, in PySCF, 5 runs (8 to 17 atoms): 26 to 437 s each on 4 vCPUs (AMD EPYC, Intel Xeon).", "def2-TZVPD single points in PySCF, in four functionals in SMD water, and in ωB97M-V also in C-PCM and a vacuum, 6 runs (8 to 19 atoms): 139 to 369 s each on 4 vCPUs (AMD EPYC, Intel Xeon).", "search by a learned potential (OrbMol-v2) plus a model of solvation (8 atoms): 161 s on 4 vCPUs (AMD EPYC).", "vibrations by B3LYP-D4 in C-PCM water, in PySCF, 2 runs (8 to 16 atoms): 79 to 258 s each on 4 vCPUs (AMD EPYC)."]}